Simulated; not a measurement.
{"formula": "TiPd8Al2", "space_group": "Immm", "property": "plasma frequency and Fermi velocity", "method": {"name": "r²SCAN", "program": "The DFT code and BoltzTraP2 26.3.1", "known_error": "In our tests on 28 metals, its plasma frequencies missed the measured ones by 13% in the median and were mostly too high, most of all in the magnets Fe and FeSn, at 1.7 and 2.6 times the measured."}, "notes": ["BoltzTraP2 interpolated the bands from 1513 irreducible k-points. The sums over the Fermi surface are at 300 K, without spin–orbit coupling. The plasma frequency is Drude's, unscreened. All electrons are taken to have one mean free path λ, which isn't calculated. Correlations that make electrons heavier are left out."], "structure": {"cell": {"a": 3.992, "b": 6.875, "c": 11.993}, "sites": [["Ti", "2a", 0, 0, 0], ["Pd", "4h", 0, 0.1984, 0.5], ["Pd", "4j", 0.5, 0, 0.1446], ["Pd", "8l", 0, 0.2785, 0.163], ["Al", "4i", 0, 0, 0.3116]], "relaxed_in": "r²SCAN", "starting_structure": "a calculated one from the Alexandria database"}, "values": {"plasma_frequency_eV": 3.9, "rms_fermi_velocity_1e5_m_per_s": 4.47, "resistivity_times_mean_free_path_1e-16_ohm_m2": 16.3, "lowest_plasma_frequency_eV": 3.41, "highest_plasma_frequency_eV": 4.28, "resistivity_times_mean_free_path_along_best_axis_1e-16_ohm_m2": 15.0, "resistivity_times_mean_free_path_along_worst_axis_1e-16_ohm_m2": 17.7}, "ground_state": {"method": "r²SCAN", "program": "dft", "energy_above_hull_meV_per_atom": 44, "magnetic_order": "none"}, "notes_on_the_results": {"notes": ["The plasma frequency is 4.28 eV along b, 3.97 along a and 3.41 along c, with a root mean square of 3.90. On their own k-mesh, these sums have 0.44 states per eV and atom at the Fermi level.", "The resistivity times λ is 15.0 × 10⁻¹⁶ Ω m² along b, 16.5 along a and 17.7 along c, with a harmonic mean of 16.3."]}, "run_times": {"this_property": ["r²SCAN single point with band energies, 8 runs (11 atoms, 300 k-points): from 14 s (bands at 93 k-points) to 52 s (bands at 757 k-points) on 16 vCPUs, summing to 3.9 min.", "BoltzTraP2, band interpolation and Boltzmann transport, 4 runs (11 atoms, 5 bands): from 5 s (93 irreducible k-points) to 15 s (1,513 irreducible k-points) on 4 vCPUs (AMD EPYC), summing to 30 s.", "Together these used 64 vCPU-minutes."]}}